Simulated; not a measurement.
{"fragment": "Si3H8", "formula": "Si3H8", "covered_by": "Cl*, 12 in the cell, or 7.6 a nm²", "face": "IrSi(011)", "about": "Part of a network of reactions for the thermal atomic layer deposition of IrSi on itself. The slab was cut from the crystal at rev-vdW-DF2's lattice (a = 5.556, b = 3.295, c = 6.265 Å), and is 7.4 Å thick, with its lowest 50% of atoms held and Si outermost. In rev-vdW-DF2 it had the lowest surface energy, by only 1 to 3%, of 38 endings of 9 low-index faces that aren't polar, each in its smallest cell, at chemical potentials midway between those of the film's equilibria with its two neighbouring solids. In rev-vdW-DF2's tests of this slab with Cl, CO and an adatom, a finer k-mesh than the energies' moved an energy of adsorption by up to 0.03 eV (1.6%), and more held layers by 0.07 eV (4.1%), where the percentages are of those energies' mean size.", "method": "Plane-wave PAW DFT in our DFT code. rev-vdW-DF2 made the structures and vibrations, from starts that learned potentials proposed, and r²SCAN+rVV10, optB88-vdW and RPBE are single points on those structures. optB88-vdW is close kin to rev-vdW-DF2, so their agreement shows little. RPBE has no dispersion, so it binds large fragments too weakly, to the slab and to each other. A star marks what is adsorbed. Energies are electronic, with no zero-point energy unless they say so. PET-MAD ran with D3 dispersion. The slab is Ir48Si48, with its lowest 48 atoms held, in a cell of 1.57 nm² by 27.5 Å, with a dipole correction. Its k-mesh is 2×2 shifted for structures and 2×2 shifted for energies, which are extrapolated from a Gaussian smearing of 0.2 eV. Each energy had a search for lower electronic states. rev-vdW-DF2's also tested for a magnet, and the other methods have spin only where it found one. In a bond or a structure the slab's atoms are marked (s) and the layer's (l), and z is from the slab's highest atom under the layer alone. Atoms count as bonded within 1.22 times the sum of their covalent radii plus 0.1 Å, and hollows of different stacking aren't told apart. Wavenumbers are with the slab held still, so by the reduced mass the stretch of a bond to one of its atoms is too low, by up to about half where that atom is much the lighter. The layer is held still too, so the stretch of a heavy atom's bond to one of its light atoms can be several times too low. The layer's copies are spectators, and whatever the equation names is added to them. Every structure has that same count, which stay whole on the slab but are arranged anew, and its energy is taken against the layer alone, as its own search arranged it, which needn't be the lowest way. What is added can squeeze the spectators into the rest of a small cell, which can cost more than on a wide face at this coverage. Only a metal atom that is added, bare or in a complex, may bond to spectators, and not if one of its ligands is their like. Any other bond to one counts as another species, and so as another step. Whether such a layer would form, or last at a process's temperature, isn't tested here.", "the_layer_alone_in_rev-vdW-DF2": {"copies_by_their_bonds": {"Cl to 1 Si": 8, "Cl to 2 Ir": 4}}, "known_errors": ["Against 9 binding energies of H, O and small molecules on Ru, Rh and Ir, derived from measurements, the mean absolute error was 0.33 eV (29% of the mean size) in rev-vdW-DF2, 0.49 (43%) in r²SCAN+rVV10, 0.33 (29%) in optB88-vdW and 0.29 (25%) in RPBE. In rev-vdW-DF2, all of them were too strong. RPBE's error is mostly that of NH₃ and two alkanes, which it binds too weakly or not at all. In rev-vdW-DF2, 7 differences between them of over 0.2 eV (0.61 on average) were 25% off, and 100% had the right sign. So rev-vdW-DF2 missed our pass mark (0.2 eV and 25%, with differences under 50% off and 85% right in sign). Trends between faces are barely tested. No measured case had a halogen, a precursor or a large ligand, or was on Mo or a compound.", "That check is of clean faces. Among spectators only two values were checked, water's binding among O on Ru and CO's barrier to burning among O on Rh (with 0.44 of a layer, against the measured 0.5), and the mean absolute error was 0.18 eV (20% of the mean size) in rev-vdW-DF2, 0.33 (37%) in r²SCAN+rVV10, 0.18 (21%) in optB88-vdW and 0.27 (30%) in RPBE. These are too few for a pass.", "A lower arrangement may exist. A fragment that is no step's reactant has seldom had such a start.", "Of 161 random states and tops on covered faces, a search twice as long from another seed found one lower by over 0.1 eV for 29 (18%), by 1.12 eV at most, and only a higher one for 25. It found one for 1 of the 2 that had none.", "In 14 random cases with no spin in the narrower cells, VASP's r²SCAN+rVV10 gave the saddles' heights over their two ends within 0.008 eV of this program's on average (1.0% of their mean size), and 0.04 eV at worst."], "search": "The learned potential PET-MAD relaxed 56 starts, and then 32 changes to the lowest. The starts brought the free molecule down onto the layer or into a hole in it, or took its poses from the clean face, so a lower form may lie behind a barrier. Some were set aside, as it broke up (4 starts). Another learned potential relaxed the lowest again. DFT relaxed 5 of the proposed structures.", "reaction": "Si3H8(g) → Si3H8*", "its_energy_eV": {"covered": {"rev-vdW-DF2": -0.37, "r²SCAN+rVV10": -0.35, "optB88-vdW": -0.52, "RPBE": 0.21, "range": "0.73 eV, 201% of their mean size (0.17 eV without RPBE)", "signs": "differ, but only by RPBE's"}, "clean": {"rev-vdW-DF2": -0.59, "r²SCAN+rVV10": -0.7, "optB88-vdW": -0.63, "RPBE": 0.42}}, "rise_from_the_clean_face_eV": {"rev-vdW-DF2": 0.22, "r²SCAN+rVV10": 0.35, "optB88-vdW": 0.11, "RPBE": -0.21, "range": "0.56 eV, 252% of their mean size (0.24 eV without RPBE)", "signs": "differ, but only by RPBE's"}, "entrance": "PET-MAD pressed the molecule through the layer onto the slab and lifted it off in several ways, and DFT relaxed only the highest point of the lowest one or two, with the height of its centre held and springs that keep its bonds from stretching far, which can raise it. A point whose layer then moved by over 0.8 Å is passed over, so the easiest way in may be lower. It lay 5.2 Å from the slab, and at -0.09 eV against the free molecule in rev-vdW-DF2. So no clear barrier over the gas was seen, but the potential may hide one further in.", "in_rev-vdW-DF2": {"bonded": "it lies clear of the slab", "bonded_on_the_clean_face": "H to 1 Ir", "bonds_to_the_slab_Å": "none, and the nearest contact is 4.34 Å", "own_bonds_Å": {"Si1–H2": 1.5, "Si1–H3": 1.49, "Si1–H4": 1.49, "Si1–Si5": 2.35, "Si5–H6": 1.5, "Si5–H7": 1.5, "Si5–Si8": 2.35, "Si8–H9": 1.49, "Si8–H10": 1.5, "Si8–H11": 1.49}, "bader_charge_e": 0.02, "bader_charges_e": {"Si1": 1.94, "Si5": 1.28, "Si8": 1.94}, "work_function_eV": {"the_layer_alone": 5.96, "with_it": 5.95}, "wavenumbers_cm-1": "25 30 32 49 55 78 93 113 118 321 375 405 423 448 547 570 679 684 841 858 898 910 913 916 923 2128 2138 2140 2145 2152 2154 2161 2168", "to_the_nearest_spectators_Å": ["H9–Cl(l) 2.93", "H9–Cl(l) 2.94", "H3–Cl(l) 3.31"], "structure_Å": "Si1 0.00 0.00 4.77; H2 0.16 1.49 4.74; H3 0.29 -0.54 3.41; H4 1.01 -0.57 5.72; Si5 -2.16 -0.63 5.46; H6 -2.26 -0.48 6.95; H7 -3.19 0.26 4.84; Si8 -2.59 -2.85 4.85; H9 -2.50 -2.98 3.36; H10 -1.57 -3.76 5.46; H11 -3.95 -3.29 5.28; Cl(l) -1.05 -1.87 1.07; Cl(l) -3.24 -4.68 1.08; Cl(l) 2.86 -2.08 1.99"}, "notes": ["Si3H8* is bound differently on the clean face (H to 1 Ir), so the two faces' values are of unlike states."], "doubts": ["Some of these results are doubtful; see the notes after them."], "notes_on_the_results": {"doubts": ["In rev-vdW-DF2 3 of 5 starts of Si3H8* on the clean face didn't stay as they were. The lowest of those became SiH3SiH2SiH2* + H*, 0.68 eV below the given state, which may be short-lived.", "On PET-MAD 49 of 112 starts of Si3H8* on the clean face broke up, so it may split as it lands. Its state is only the lowest that stayed whole."]}, "run_times": ["a search for a fragment's layers with the learned potential PET-MAD (120 atoms): 4,595 s on 16 vCPUs (AMD EPYC).", "anneals by molecular dynamics, and relaxations with a learned potential, and not DFT (108 atoms): 112 s on one shared H100.", "relaxations with a learned potential, and not DFT, 2 runs (108 to 119 atoms): 1 to 5 s each on one shared H100.", "rev-vdW-DF2 relaxation of a slab in our DFT code, 9 runs (108 to 119 atoms): 113 to 704 s each on 16 vCPUs (AMD EPYC, Intel Xeon).", "rev-vdW-DF2 single point on a slab in our DFT code, with a search for lower electronic states, 7 runs (108 to 119 atoms): 33 to 763 s each on 16 vCPUs (AMD EPYC, Intel Xeon).", "a search for a fragment's poses with the learned potential PET-MAD (107 atoms): 722 s on 16 vCPUs (AMD EPYC).", "a search for a fragment's poses among spectators with the learned potential PET-MAD (119 atoms): 657 s on 16 vCPUs (AMD EPYC).", "r²SCAN+rVV10 single point on a slab in our DFT code, with a search for lower electronic states, 4 runs (108 to 119 atoms): 182 to 290 s each on 16 vCPUs (AMD EPYC, Intel Xeon).", "optB88-vdW single point on a slab in our DFT code, with a search for lower electronic states, 4 runs (108 to 119 atoms): 43 to 112 s each on 16 vCPUs (AMD EPYC, Intel Xeon).", "RPBE single point on a slab in our DFT code, with a search for lower electronic states, 4 runs (108 to 119 atoms): 42 to 124 s each on 16 vCPUs (Intel Xeon).", "rev-vdW-DF2 force constants of an adsorbate by finite differences in our DFT code, 2 runs (119 atoms): 1,421 to 1,613 s each on 16 vCPUs (Intel Xeon).", "rev-vdW-DF2 relaxation with a molecule's height held in our DFT code, with the learned potential PET-MAD choosing the steps, 2 runs (119 atoms): 198 to 699 s each on 16 vCPUs (AMD EPYC, Intel Xeon)."]}